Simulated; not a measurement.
{"property": "adsorption energy", "adsorbate": "SiH4", "adsorbate_name": "silane", "adsorbate_formula": "H4Si", "surface": "amorphous SiO₂ with 4.1 OH per nm²", "series": ["Adsorption of the hydrides of Si, P, S and Cl on amorphous SiO₂ with 4.1 OH per nm², changing the element", "Adsorption of the chlorosilanes on amorphous SiO₂ with 4.1 OH per nm², changing the number of Cl", "Adsorption of the methylsilanes on amorphous SiO₂ with 4.1 OH per nm², changing the number of methyl groups", "Adsorption of the dimethylaminosilanes on amorphous SiO₂ with 4.1 OH per nm², changing the number of amino groups", "Adsorption of SiHx on amorphous SiO₂ with 4.1 OH per nm², changing the number of H", "Adsorption of the compounds SiX4 on amorphous SiO₂ with 4.1 OH per nm², changing the ligands", "Adsorption of the compounds MH4 on amorphous SiO₂ with 4.1 OH per nm², changing the central atom M", "Adsorption of SiH4 on hydroxylated amorphous oxides, changing the oxide", "Adsorption of SiH4 on hydroxylated SiO₂, changing its form and face", "Adsorption of SiH4 on the metals, nitrides and oxides that meet in selective deposition, changing the surface", "Adsorption of SiH4 on amorphous SiO₂, changing how the surface is ended"], "definition": "The energy of the slab with one adsorbate, less those of the relaxed clean slab and the free adsorbate, so that a negative one means binding. It has no zero-point, thermal or spin–orbit term.", "method": "Plane-wave PAW DFT, with a dipole correction and Gaussian smearing of 0.01 eV, extrapolated to none. r²SCAN+rVV10 relaxed the slabs at a cutoff of 570 eV with the Γ point. rev-vdW-DF2, RPBE-D3, HSE06-D3 and ωB97M-V are self-consistent single points on those structures, at 510 eV (570 for ωB97M-V). D3 is the dftd3 library's, with zero damping for RPBE and Becke–Johnson damping for HSE06. The free adsorbate is in a box, at Γ. The DFT code's cutoffs are the middle of a smooth edge, and its single points have its search for lower electronic states. The slab's runs have no spin, and that with the adsorbate was tested for a magnetic state.", "slab": "The slab was cut from a glass that the learned potential PET-MAD-S 1.6 quenched from the melt, and that r²SCAN+rVV10 relaxed to zero stress. Its lower part is held, and the cut bonds there are capped with H or OH. That potential chose which silanols to condense, and annealed the top, and r²SCAN+rVV10 then chose among several forms. Its cell has 60 O, 29 Si and 12 H, and one adsorbate on one side, which is 0.69 per nm².", "search": "The learned potential PET-MAD with D3 and another learned potential proposed poses from 208 starts and 72 further moves. DFT took a few steps in 10 trials, and went on to relax 4. The search was for the whole molecule, and didn't look for its reactions, whose products may lie much lower. Starts were put in contact, so a barrier may lie between the gas and a structure here.", "known_errors": "Against 14 measured energies of small molecules on hydroxylated silica, r²SCAN+rVV10 failed our check. It missed them by 0.51 eV on average (95% of their mean), mostly binding too strongly, and changes between like cases by 0.30 eV (326%). The other methods' errors in the energies were 83% in rev-vdW-DF2, 78% in RPBE-D3, 101% in HSE06-D3 and 93% in ωB97M-V. All but one of those cases set a powder against the best site of a small patch of glass, which has deep hollows and strained Si. They leave out additions across a Si–O bond, by a rule made after the first results. On quartz, the one crystal, r²SCAN+rVV10's error was 5%. None of those adsorbates had Si. In 76 adsorptions of molecules on silicon and, less often, its oxide and nitride, mostly weak ones, the mean differences from our values corrected to CCSD(T) were 8% (0.05 eV) for r²SCAN+rVV10, 10% for rev-vdW-DF2, 12% for ωB97M-V, 15% for RPBE-D3 and 17% for HSE06-D3. In 70 random cases, two searches that were at least as thorough as this one differed by over 0.05 eV in five (by up to 1.2 eV, or about 50%), and in a sixth only one of them found a minimum with the molecule whole. So a lower structure is missed in a few per cent or more. In 25 cases, 1.3 to 2 times the area moved the energy by 0.02 eV on average (1%), and 0.19 at most. In 27 cases on nine crystalline faces, a slab half as thick again moved it by 0.01 eV on average (1%) and 0.08 at most, but on rutile TiO₂(110) the thickness moved it by up to 0.3 eV (12%). ", "notes": ["This is one patch of 1.5 nm² of one glass, whose sites differ from each other and from other patches'. It has strained small rings, and hollows about 5 Å deep.", "The energies here count from a higher, metastable form."], "adsorption_energy_eV": {"r²SCAN+rVV10": -0.33, "rev-vdW-DF2": -0.31, "RPBE-D3": -0.31, "HSE06-D3": -0.41, "ωB97M-V": -0.37}, "agreement": "The 5 functionals agree on the sign. They span 0.10 eV, or 30% of r²SCAN+rVV10's value.", "in_r²SCAN+rVV10": {"geometry": {"about": "A bond here is a distance within 0.4 Å of the sum of two covalent radii, or 0.3 Å with H.", "binding": "No atom of it is within bonding distance of the surface, and it has no ordinary hydrogen bond.", "pair_that_comes_nearest_to_a_bond_ang": {"adsorbate Si to surface O": 3.22}, "height_of_its_lowest_Si_over_the_outermost_O_ang": -0.66, "its_most_changed_bonds_free_and_adsorbed_ang": {"Si–H": [[1.481, 1.489], [1.481, 1.48], [1.481, 1.482], [1.481, 1.481]]}, "largest_move_in_the_slab_but_for_H_ang": {"O": 0.03}, "shortest_distance_to_its_periodic_images_ang": 9.81}, "parts_of_the_energy_eV": {"straining_the_slab": 0.0, "straining_the_adsorbate": 0.0, "joining_the_two_in_those_shapes": -0.33}, "rVV10's_term_within_the_whole_eV": -0.18, "bader_charges_e": {"net_on_the_adsorbate's_atoms": 0.01}, "dipole_of_the_free_adsorbate_debye": 0.0, "shift_of_the_vacuum_level_on_adsorption_eV": -0.01, "vibrations": {"about": "Harmonic and unscaled. The slab is fixed. Modes against the surface are rough, and those under 100 cm⁻¹ aren't listed.", "free_per_cm": [2243, 2243, 2242, 2233, 977, 977, 908, 907, 907], "adsorbed_per_cm": [2251, 2245, 2235, 2192, 976, 970, 907, 904, 896, 263, 204, 142], "change_of_zero_point_energy_on_adsorption_eV": 0.04}, "structure": {"about": "In Å, from the slab's nearest atom, with z along the outward normal.", "cell_ang": [[12.048, 0.0, 0.0], [-0.184, 12.041, 0.0], [0.0, 0.0, 28.0]], "adsorbate": ["Si -3.22 2.15 -0.55", "H -2.75 2.02 -1.94", "H -2.25 1.52 0.38", "H -4.52 1.44 -0.42", "H -3.42 3.57 -0.19"], "nearest_atoms_of_the_slab": ["H 0.00 0.00 0.00", "O -3.38 3.33 -4.51", "O -5.55 3.49 -2.38", "O -5.24 5.81 -1.20", "O -0.40 3.70 -0.71", "O 0.83 1.40 -0.45", "O -0.22 -0.94 0.11", "H -7.69 1.03 -0.11", "H -0.48 4.63 -0.94", "O -1.11 4.30 -3.58", "O -5.83 0.87 -3.43", "O 0.43 2.35 -2.91", "Si -2.56 4.70 -4.17", "Si -6.35 4.76 -1.71", "O -2.94 6.97 -1.14", "Si -6.34 2.42 -3.34", "Si 0.73 2.75 -1.35", "O -3.56 5.55 -3.23", "Si -4.15 6.58 -2.12", "O -0.39 -0.94 -2.55", "Si 0.14 3.39 -4.11", "O -7.35 4.05 -0.65"]}}, "orbital_levels_from_the_vacuum_eV": {"about": "A thin slab's edges differ from a thick crystal's, and may be those of either face. An empty level within 1.2 eV of the vacuum is left out.", "r²SCAN+rVV10": {"clean_slab_over_the_whole_zone": {"highest_filled": -8.15, "lowest_empty": -1.94}, "free_adsorbate": {"highest_filled": -8.83}, "with_the_adsorbate_on_the_mesh": {"highest_filled": -8.13, "lowest_empty": -1.92, "shares_of_those_on_the_adsorbate": [0.05, 0.03]}}, "HSE06": {"clean_slab_over_the_whole_zone": {"highest_filled": -9.09, "lowest_empty": -1.75}, "free_adsorbate": {"highest_filled": -9.45}, "with_the_adsorbate_on_the_mesh": {"highest_filled": -9.01, "lowest_empty": -1.73, "shares_of_those_on_the_adsorbate": [0.39, 0.04]}}}, "runs_below": "They are those on the slab with its adsorbate, and any that ran out of memory. The references' had like inputs, and are left out with their warnings. The first steps were stopped after six on purpose, which the DFT code can call a failure.", "run_times": ["relaxations with a learned potential, and not DFT, 2 runs (106 atoms): 1 to 9 s each on one shared H100.", "anneals by molecular dynamics, and relaxations with a learned potential, and not DFT (106 atoms): 10 s on one shared H100.", "search for poses with the learned potential PET-MAD-S 1.6.0 and D3 (106 atoms): 1,005 s on 16 vCPUs (AMD EPYC).", "r²SCAN+rVV10 first steps from several poses in the DFT code, 3 runs (106 atoms): 77 to 166 s each on 8 vCPUs (AMD EPYC).", "r²SCAN+rVV10 relaxation, 3 runs (106 atoms): 67 to 114 s each on 8 vCPUs (AMD EPYC).", "r²SCAN+rVV10 forces at displaced structures, for vibrations, in the DFT code (106 atoms): 530 s on 8 vCPUs (AMD EPYC).", "r²SCAN+rVV10 single point, 2 runs (106 atoms): 63 to 105 s each on 8 vCPUs (AMD EPYC).", "rev-vdW-DF2 and RPBE single points (106 atoms): 29 s on 8 vCPUs (AMD EPYC).", "HSE06 single point (106 atoms): 16 s on one H200.", "ωB97M-V single point (106 atoms): 20 s on one H200."]}